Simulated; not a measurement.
{"formula": "LiMnS2", "space_group": "Pnnm", "property": "effective masses", "method": {"name": "r²SCAN without spin–orbit coupling or phonons, as the bare bands' conductivity masses, averaged over each edge's carriers at 300 K", "program": "The DFT code and BoltzTraP2 26.3.1", "known_error": "We have no test on magnets, whose masses depend strongly on the functional."}, "notes": ["A carrier's mass is the harmonic mean over directions.", "The distance to the next band is the least at one k-point, among the states within 0.1 eV of the edge.", "The moments are held in their order, which a real crystal may have lost at 300 K. Another order, even of nearly the same energy, can halve or double a heavy mass.", "The remaining notes are on the crystal's structure and ground state.", "r²SCAN can choose the wrong magnetic order, or give one to a crystal that really has none."], "caution": "The crystal's structure or ground state is in some doubt; see the notes after the results.", "structure": {"cell": {"a": 6.028, "b": 6.381, "c": 3.382}, "sites": [["Li", "2a", 0, 0, 0], ["Mn", "2d", 0, 0.5, 0.5], ["S", "4g", 0.212, 0.3425, 0]], "relaxed_in": "r²SCAN", "starting_structure": "a calculated one, made by putting other elements into a structure from the Materials Project or the Crystallography Open Database and relaxing it with the learned potential PET-OMat"}, "values": {"electron_mass_mₑ": 1.5, "electron_masses_by_direction_mₑ": {"along c": 0.6, "along b": 4.3, "along a": 6.7}, "electron_density_of_states_mass_mₑ": 5.4, "effective_density_of_conduction_states_at_300_K_per_cm3": 3.2e+20, "distance_to_the_next_conduction_band_of_its_spin_eV": 0.0, "hole_mass_mₑ": 1.0, "hole_masses_by_direction_mₑ": {"along b": 0.7, "along c": 0.93, "along a": 2.4}, "hole_density_of_states_mass_mₑ": 2.8, "effective_density_of_valence_states_at_300_K_per_cm3": 1.2e+20, "distance_to_the_next_valence_band_of_its_spin_eV": 0.0}, "ground_state": {"method": "r²SCAN", "program": "dft", "energy_above_hull_meV_per_atom": 0, "magnetic_order": "antiferromagnetic"}, "notes_on_the_results": {"notes": ["The magnetic cell is twice as large as the crystal's primitive cell. That folds the bands, so the next band can be the same one, brought from another wavevector.", "The remaining notes are on the crystal's structure and ground state.", "Without a U, the gap in r²SCAN of a compound with moments on an open d shell can be several times too narrow."]}, "run_times": {"this_property": ["r²SCAN single point with band energies, 7 runs (16 atoms, 162 k-points, spin-polarised): from 16 s (bands at 2 k-points) to 1.9 min (bands at 320 k-points) on 16 vCPUs (Intel Xeon), summing to 7.4 min.", "BoltzTraP2, band interpolation and Boltzmann transport (16 atoms, 12 bands, 765 irreducible k-points): 18 s on 4 vCPUs (AMD EPYC).", "Together these used 2.0 vCPU-hours."]}}